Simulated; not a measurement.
{"formula": "MgNiCuZn", "space_group": "F-43m", "property": "Bader charges", "method": {"name": "r²SCAN, with Bader's analysis of the density", "program": "our DFT code", "known_error": "In our tests on over 100 crystals, our DFT code's and VASP's mean charges of an element differed by 0.01 e in the median, and by about 0.3 e at most, in perchlorates, where our DFT code's match a calculation with all the electrons."}, "notes": ["A Bader charge is not an oxidation state: in a salt it's usually smaller, and in an alloy it also counts how the atoms share the space.", "Our own script averages the atoms' charges, and gives any maximum of the density on a bond between two like atoms of a non-metal or metalloid to those atoms.", "Electrons between the atoms, as in an electride, count as an atom's unless the density has a maximum there."], "values": {"mean_charges_e": {"Mg": 1.58, "Ni": -0.82, "Cu": -0.65, "Zn": -0.12}, "mean_basin_volumes_Å3": {"Mg": 5.1, "Ni": 16.6, "Cu": 16.0, "Zn": 14.1}}, "structure": {"cell": {"a": 5.919}, "sites": [["Mg", "4a", 0, 0, 0], ["Ni", "4c", 0.25, 0.25, 0.25], ["Cu", "4d", 0.75, 0.75, 0.75], ["Zn", "4b", 0.5, 0.5, 0.5]], "relaxed_in": "r²SCAN", "starting_structure": "a calculated one from the Open Quantum Materials Database"}, "ground_state": {"method": "r²SCAN", "program": "our DFT code", "energy_above_hull_meV_per_atom": 86, "magnetic_order": "none"}, "run_times": {"this_property": ["Our DFT code, r²SCAN single point with Bader charges (4 atoms, 16×16×16 k-mesh): 21 s on 4 vCPUs (Intel Xeon)."]}}